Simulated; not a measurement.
{"formula": "SrMnSb2", "space_group": "P4/nmm", "property": "altermagnetism and spin splitting", "method": {"name": "r²SCAN+rVV10", "program": "dft", "known_error": "Its classing of a given order agreed with a second analysis for all 137 antiferromagnets in our tests, so it is as sure as the calculated order and structure."}, "notes": ["In the calculated order, spins are opposed in all of the Mn–Mn pairs at 3.11 Å and in none at 4.39 Å. The real crystal's pattern can be another.", "The values leave out spin–orbit coupling.", "The remaining notes are on the crystal's structure and ground state.", "r²SCAN+rVV10 can give a metal moments that are too large, or that the real one lacks, and can choose the wrong order."], "structure": {"origin_choice": 2, "cell": {"a": 4.391, "c": 11.572}, "sites": [["Sr", "2c", 0.25, 0.25, 0.2734], ["Mn", "2a", 0.75, 0.25, 0], ["Sb", "2b", 0.75, 0.25, 0.5], ["Sb", "2c", 0.25, 0.25, 0.8567]], "relaxed_in": "r²SCAN+rVV10", "starting_structure": "a calculated one from the Materials Project"}, "values": {"is_altermagnet": false, "largest_spin_moment_within_a_sphere_μB": 4.13}, "measured": ["Measured on SrMnSb2 (orthorhombic Pnma): ordered moment 4 μB (single crystal, for Mn, 80 K, single-crystal neutron diffraction)."], "ground_state": {"method": "r²SCAN+rVV10", "program": "dft", "energy_above_hull_meV_per_atom": 0, "magnetic_order": "antiferromagnetic"}, "notes_on_the_results": {"notes": ["It isn't an altermagnet, since an inversion takes one spin's atoms to the other's, which makes the two spins' bands the same at every k-point. None of the orders that were searched is one."]}}